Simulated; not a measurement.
{"property": "core-level binding energies and their shifts (XPS)", "surface": "bare Cu(111)", "species": "EtI (iodoethane), adsorbed whole. Its I is bonded to 2 Cu of the surface.", "structure_from": "r²SCAN+rVV10 in our DFT code relaxed it, after a search with a learned potential. It's the lowest structure found in which the adsorbate stays whole, and its reactions, which may lead lower, weren't searched for. In that functional it lies at -0.86 eV from the clean slab and the free adsorbate.", "series": ["Core levels after adsorption of ethyl compounds, EtX, on bare Cu(111), changing the head group X", "Core levels after adsorption of EtI on the close-packed faces of bare metals, changing the metal", "Core levels after adsorption of EtI on the metals, nitrides and oxides that meet in selective deposition, changing the surface"], "slab": "The slab was cut from the bulk crystal, with 4 atomic layers. The lowest 2 are held at the bulk's places. Here its cell has 64 Cu, 2 C, I and 5 H in all, on 0.88 nm², which makes 1.14 of the added species per nm².", "definition": "A binding energy is the energy that takes one electron out of that atom's core shell, with the other electrons relaxed and the nuclei held, as in the main line of an X-ray photoelectron spectrum (XPS). It counts from the Fermi level. For a shift from a gas, the clean face's work function is added. A shift is this line less the other, so that a positive one is a higher binding energy. Its initial-state part is the change in the depth of the shell's Kohn–Sham level without a hole, and its final-state part is the rest, which is negative where the hole is better screened. Satellites, multiplets and vibrations are left out.", "method": "Plane-wave PAW DFT in VASP 6.6.1, in r²SCAN, RPBE and PBEsol, all on that one structure, with a cutoff of 450 eV, real-space projectors, Gaussian smearing of 0.15 eV, a shifted 4×4 mesh, and the Coulomb kernel cut off across the vacuum. The PAW files are Cu, C, I and H. Each energy is the difference of two self-consistent total energies, with and without the hole (ΔSCF). The hole is spherical and has no spin, and the rest of the core is frozen. The runs have no spin. The electron goes to the Fermi level. Our own classical correction, for a charge and its mirror image with the calculated dipole, takes out the repulsion of the hole's periodic images. Charges are Bader's, from critic2, and count the hole's own. They're only a rough guide to a shift, since a hole makes its atom's basin swell, and the border between two atoms of one element moves easily. So a species' gain of Bader electrons overstates what the hole draws from the slab, most of all where its atom is bonded to the surface. A bond here is a distance within about 0.4 Å of the sum of two covalent radii.", "scale": "The calculation gives only differences, so each functional is made to match one measured line of each element, which no shift depends on: I 3d5/2 at 627.56 eV in HI gas (as given by Beach, 1985); C 1s at 290.84 eV in CH4 gas (as given by Wang and Chong, 2025); Cu 2p3/2 at 932.7 eV from the Fermi level in copper (as given by the X-Ray Data Booklet).", "known_errors": "Our lab check was on faces of metals, clean and with atoms or small molecules. r²SCAN missed 19 measured shifts of the substrate's own top atoms by 0.07 eV on average, or 20% of their mean size (RPBE by 0.06 eV and PBEsol by 0.06 eV), and by 0.1 at most, and had the right sign in 15 of the 15 of 0.2 eV or more. It missed 34 binding energies by 0.20 eV on average, or 0.05% (RPBE by 0.26 eV and PBEsol by 0.27 eV), and by 0.7 at most. In a change of those from one species or surface to another it missed by 0.29 eV, or 23% of the changes' mean size. That met our own marks. It had no case like this one, with such a species on this sort of substrate, so these values' errors may be larger. On the molecules by which we chose the PAW files, r²SCAN's shifts differed on average from those of all-electron PySCF, whose whole core relaxes, by 0.05 eV for I (1%; 3 molecules; 0.32 eV in the final-state part alone), 0.05 eV for C (1%; 10 molecules; 0.03 eV in the final-state part alone) and 0.09 eV for Cu (16%; 3 molecules; 0.10 eV in the final-state part alone). In tests on Al, Cu or Ru, a line moved by 0.02 eV on average and 0.07 at most with the holes twice as far apart, at the same coverage (6 holes, in PBEsol); by 0.01 eV on average and 0.02 at most with a finer k-mesh (6 holes, in PBEsol); by 0.04 eV on average and 0.14 at most with a cutoff of 600 eV and exact projectors (6 holes, in r²SCAN). At the top of a tall species the holes' distance moved one by 0.11 eV. No thicker slab of a metal was tested. No shift of a surface species from a free molecule was checked against measurements, and such a one also has the error of the face's vacuum level. The lines are for this coverage, and include the field of the species in the other cells. In three PBEsol tests outside metals, a quarter of the coverage moved a line by 0.14 to 0.37 eV, or 14 to 27% of the species' change to the vacuum level. A line also depends on its structure: bonds 0.02 Å shorter moved one molecule's Hf 4f by 0.22 eV.", "substrate": {"about": "Its own lines are of a hole in a supercell of 64 atoms of the bulk crystal, at the slab's calculated lattice. The scales' crystals have lattices of their own, so even a pure metal's line can differ a little from the one that sets its scale.", "binding_energy_eV": {"Cu 2p3/2": {"r²SCAN": 932.8, "RPBE": 932.81, "PBEsol": 932.81}}, "clean_face's_work_function_eV": {"r²SCAN": 4.85, "RPBE": 4.61, "PBEsol": 4.92}, "work_function_with_the_species_in_r²SCAN_eV": 3.7}, "lines": [{"line": "I 3d5/2", "atom": "I1", "which_is": "I in EtI, bonded to C, and to 2 Cu of the surface", "atoms_like_it_with_itself": 1, "bond_lengths_ang": {"C": [2.23], "surface Cu": [2.71, 2.76]}, "height_over_the_clean_face's_outermost_heavy_atom_ang": 2.4, "binding_energy_eV": {"r²SCAN": 620.47, "RPBE": 620.45, "PBEsol": 620.41}, "shifts": [{"from": "free EtI's I bonded to C", "eV": {"r²SCAN": -1.0, "RPBE": -1.29, "PBEsol": -1.06}, "initial-state_part_in_r²SCAN_eV": 2.18, "final-state_part_in_r²SCAN_eV": -3.18}], "in_r²SCAN": {"bader_charge_without_and_with_the_hole_e": [0.03, 0.23], "species'_gain_of_bader_electrons_with_the_hole": 0.8, "correction_for_the_hole's_images_already_included_eV": 0.0}}, {"line": "C 1s", "atom": "C2", "which_is": "C in EtI, bonded to 2 H, C and I", "atoms_like_it_with_itself": 1, "bond_lengths_ang": {"H": [1.09, 1.09], "C": [1.5], "I": [2.23]}, "height_over_the_clean_face's_outermost_heavy_atom_ang": 3.4, "binding_energy_eV": {"r²SCAN": 284.34, "RPBE": 284.31, "PBEsol": 284.39}, "shifts": [{"from": "free EtI's C bonded to 2 H, C and I", "eV": {"r²SCAN": -2.45, "RPBE": -2.59, "PBEsol": -2.35}, "initial-state_part_in_r²SCAN_eV": 1.11, "final-state_part_in_r²SCAN_eV": -3.56}], "in_r²SCAN": {"bader_charge_without_and_with_the_hole_e": [-0.14, -1.11], "species'_gain_of_bader_electrons_with_the_hole": 0.96, "correction_for_the_hole's_images_already_included_eV": -0.01}}, {"line": "C 1s", "atom": "C3", "which_is": "C in EtI, bonded to 3 H and C", "atoms_like_it_with_itself": 1, "bond_lengths_ang": {"H": [1.09, 1.1, 1.1], "C": [1.5]}, "height_over_the_clean_face's_outermost_heavy_atom_ang": 3.5, "binding_energy_eV": {"r²SCAN": 285.13, "RPBE": 285.11, "PBEsol": 285.0}, "shifts": [{"from": "free EtI's C bonded to 3 H and C", "eV": {"r²SCAN": -1.12, "RPBE": -1.32, "PBEsol": -1.18}, "initial-state_part_in_r²SCAN_eV": 1.01, "final-state_part_in_r²SCAN_eV": -2.13}], "in_r²SCAN": {"bader_charge_without_and_with_the_hole_e": [-0.04, -1.11], "species'_gain_of_bader_electrons_with_the_hole": 0.56, "correction_for_the_hole's_images_already_included_eV": -0.09}}, {"line": "Cu 2p3/2", "atom": "Cu4", "which_is": "surface Cu bonded to 9 Cu, and to I of the species", "atoms_like_it_with_itself": 2, "bond_lengths_ang": {"Cu": "2.51 to 2.57", "species I": [2.76]}, "height_over_the_clean_face's_outermost_heavy_atom_ang": 0.0, "binding_energy_eV": {"r²SCAN": 932.71, "RPBE": 932.7, "PBEsol": 932.7}, "shifts": [{"from": "the substrate's own line", "eV": {"r²SCAN": -0.1, "RPBE": -0.11, "PBEsol": -0.11}, "initial-state_part_in_r²SCAN_eV": -0.2, "final-state_part_in_r²SCAN_eV": 0.1}], "in_r²SCAN": {"bader_charge_without_and_with_the_hole_e": [0.03, 0.53], "range_of_the_like_atoms'_initial-state_shifts_from_this_one_eV": [0.0, 0.06], "correction_for_the_hole's_images_already_included_eV": 0.0}}], "agreement_of_the_functionals": {"shifts_whose_sign_they_agree_on": 3, "shifts_whose_sign_they_disagree_on": 0, "other_shifts_within_0.1_eV_of_zero_in_one_or_more": 1, "their_mean_span": "0.18 eV, or 16% of the shifts' mean size"}, "clean_face's_top_atoms'_binding_energies_in_r²SCAN_eV": ["Cu bonded to 9 Cu, 0.0 Å deep: 932.48", "Cu bonded to 12 Cu, 2.0 Å deep: 932.77"], "structure": {"about": "In Å, with z along the outward normal. The atoms with lines are numbered, and the rest of the species and the slab's nearest atoms follow.", "cell_ang": [[10.07, 0.0, 0.0], [-5.035, 8.721, 0.0], [0.0, 0.0, 21.0]], "atoms": ["I1 0.00 0.00 0.00", "C2 -1.87 0.76 0.93", "C3 -2.88 -0.33 1.09", "Cu4 0.45 1.27 -2.41", "H -2.54 -1.11 1.77", "H -3.13 -0.80 0.13", "H -3.81 0.09 1.48", "H -1.52 1.20 1.86", "H -2.17 1.54 0.22", "Cu 1.70 1.97 -4.47", "Cu -0.79 1.97 -4.48", "Cu 1.71 3.44 -2.45", "Cu -0.82 3.45 -2.46", "Cu 2.98 1.25 -2.46", "Cu 0.45 -0.21 -4.47", "Cu -0.83 -0.94 -2.41", "Cu -2.10 1.27 -2.49", "Cu 1.74 -0.95 -2.48", "Cu -3.34 -0.93 -2.46", "Cu -3.34 3.43 -2.45", "Cu 0.46 4.16 -4.48", "Cu -2.05 -0.21 -4.48", "Cu 2.98 -0.20 -4.49"]}, "run_times": ["the ground state of a slab in VASP, in PBEsol and then RPBE and then r²SCAN (72 atoms): 2,106 s on 16 vCPUs (AMD EPYC).", "a core hole of a slab in VASP, in PBEsol and then RPBE and then r²SCAN, 4 runs (72 atoms): 2,266 to 3,350 s each on 16 vCPUs (AMD EPYC)."]}